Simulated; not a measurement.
{"formula": "Na4Mn3CrSe8", "space_group": "R-3m", "property": "magnetic ground state among collinear orders", "method": {"name": "r²SCAN", "program": "dft", "known_error": "On metals of V to Ni other than oxides and halides in our tests, it told rightly whether a magnet has a net moment or is an antiferromagnet in 82 of 96, made strong magnets' net moments 14% too large on average, and gave moments to 13 of 22 that have no magnetic order. Its competing phases and elements may have used any of our builds. Put on one zero, their energies agreed within 0.13 meV per atom in nine of ten, but about one magnetic run in fifty ended in another state."}, "notes": ["The moments are spins alone, and a site's is that within a sphere whose radius is about 0.4 of its atom's shortest bond.", "A label such as Se1 counts that element's sites, in the structure's order.", "The polarisation is averaged over about 0.1 eV.", "Without a U, r²SCAN can turn an insulating sulfide or selenide with moments into a metal, as r²SCAN did GaV₄S₈ in our tests, though most such metals had no gap in HSE06 either.", "r²SCAN can give a metal moments that are too large, or that the real one lacks, and can choose the wrong order."], "caution": "Some of these results are doubtful; see the notes after them.", "values": {"magnetic_order": "ferromagnetic", "kind_of_order_is_decided_in_this_method": true, "net_moment_μB_per_formula_unit": 15.0, "magnetisation_T": 0.51, "site_moments_μB": {"Mn": 4.01, "Cr": 2.94, "Se1": -0.1, "Se2": -0.1}, "spin_polarisation_at_fermi_level_percent": 100, "whole_band_gap_of_the_insulating_spin_eV": 1.77, "list_of_orders": [{"order": "parallel spins", "energy_meV_per_magnetic_atom": 0}, {"order": "spins opposed in none of the Mn–Mn pairs at 3.79 Å, none of the Cr–Mn pairs at 3.79 Å and half of the Mn–Mn pairs at 7.19 Å", "energy_meV_per_magnetic_atom": 6.3}, {"order": "spins opposed in none of the Mn–Mn pairs at 3.79 Å, none of the Cr–Mn pairs at 3.79 Å and all of the Mn–Mn pairs at 7.19 Å", "energy_meV_per_magnetic_atom": 17.2}, {"order": "Cr opposed to Mn (spins opposed in none of the Mn–Mn pairs at 3.79 Å, all of the Cr–Mn pairs at 3.79 Å and none of the Mn–Mn pairs at 7.19 Å)", "energy_meV_per_magnetic_atom": 21}]}, "structure": {"cell": {"a": 7.57, "c": 20.543}, "sites": [["Na", "3a", 0, 0, 0], ["Na", "9e", 0.5, 0, 0], ["Mn", "9d", 0.5, 0, 0.5], ["Cr", "3b", 0, 0, 0.5], ["Se", "6c", 0, 0, 0.2359], ["Se", "18h", 0.1639, 0.8361, 0.5683]], "relaxed_in": "r²SCAN", "starting_structure": "a calculated one from the Alexandria database"}, "ground_state": {"method": "r²SCAN", "program": "dft", "energy_above_hull_meV_per_atom": 2}, "notes_on_the_results": {"notes": ["By their coarse meshes of k-points, the list's energies can be several meV off.", "This is the lowest state found from ten collinear starts. The list's distances and energies, per Mn or Cr atom, are from rougher runs with fewer k-points, on the structure relaxed from parallel spins. With the two compared states relaxed and with the full k-points, the best other state of short period (spins opposed in none of the Mn–Mn pairs at 3.79 Å, none of Cr–Mn at 3.79 Å and all of Mn–Mn at 7.19 Å) lies 16.1 meV per Mn or Cr atom higher. An order that turns over less often, as with two layers up and two down, or unevenly, as with one spin in four, lies closer to parallel spins, at +7.0 meV per Mn or Cr atom with the full k-points, but isn't counted as the best other state. The list leaves out further states, from +24 up.", "It is a half-metal, with its gap in the minority spin."]}}